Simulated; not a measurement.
{"series": "Monolayers of α-In₂Se₃'s type, with X–Ga–Se–In–X from the bottom", "what_changes": "the element X", "about": "These values are gathered from the members' own records, and the series may have further members that aren't given here. A pair of members is compared in the methods that have both. The methods disagree on it if two put it in opposite orders, each by more than any stated margin, and it's otherwise too close to tell if one is within that margin. Signs are counted likewise. A percentage is null where the mean size is within the margin. Agreement between methods doesn't show that they're right.", "quantities": [{"quantity": "the size of the polarisation, in pC/m", "methods_and_checks": ["Plane-wave PAW DFT in VASP, for free-standing layers with static nuclei, each in its method's own structure. Any values in HSE06 or the RPA are instead single points on the r²SCAN+rVV10 structures. Each layer's type of structure is assumed, and it may never have been made in that form. The cell is hexagonal, with 5 atoms. In the polar form the planes are stacked as AbBcA from the bottom, so that the lower metal is fourfold and the upper one sixfold, and reversal swaps those. The polar shift is the middle anion's height over the metals' mean. A metal counts as sixfold if its second distance to that anion is under 1.38 times its first, unless both metals' are over 1.3 times and they have slid over 0.3 of the lattice constant from the stacking AbCaB. The barrier is the top of the path over the polar form, with that form's lattice held. Polarisations, energies and gaps weren't checked against measurements. r²SCAN+rVV10's polar displacements are 21% off those measured in bulk crystals."], "members": [{"member": "GaInSeTe₂ (Te–Ga–Se–In–Te from the bottom)", "note": "In PBEsol and LDA its energies are single points with 18×18 k-points, which is finer than in most cases. Its own record lists a doubt.", "r²SCAN+rVV10": 10.12, "r²SCAN": 9.8, "PBEsol": 9.13, "LDA": 9.43, "HSE06": 10.29}, {"member": "GaInS₂Se (S–Ga–Se–In–S from the bottom)", "note": "In r²SCAN+rVV10 and r²SCAN another form lies lower. Its two polarities differ, and r²SCAN+rVV10's barrier back is 7 meV. In r²SCAN+rVV10 and r²SCAN its energies are single points with 18×18 k-points, which is finer than in most cases.", "r²SCAN+rVV10": 13.79, "r²SCAN": 13.54, "PBEsol": 12.4, "LDA": 12.71, "HSE06": 14.32}], "agreement": {"margin": 0.1, "all methods": {"on_each_member's_sign": {"agree": 2, "disagree": 0}, "on_each_pair's_order": {"agree": 1, "disagree": 0}}, "r²SCAN against r²SCAN+rVV10": {"on_each_member's_sign": {"agree": 2, "disagree": 0}, "on_each_pair's_order": {"agree": 1, "disagree": 0}, "mean_difference": -0.285, "mean_absolute_difference_as_percent_of_the_mean_size": 2.4, "mean_absolute_difference_in_changes_between_members_as_percent_of_their_mean_size": 1.9}, "PBEsol against r²SCAN+rVV10": {"on_each_member's_sign": {"agree": 2, "disagree": 0}, "on_each_pair's_order": {"agree": 1, "disagree": 0}, "mean_difference": -1.19, "mean_absolute_difference_as_percent_of_the_mean_size": 10.0, "mean_absolute_difference_in_changes_between_members_as_percent_of_their_mean_size": 10.9}, "LDA against r²SCAN+rVV10": {"on_each_member's_sign": {"agree": 2, "disagree": 0}, "on_each_pair's_order": {"agree": 1, "disagree": 0}, "mean_difference": -0.885, "mean_absolute_difference_as_percent_of_the_mean_size": 7.4, "mean_absolute_difference_in_changes_between_members_as_percent_of_their_mean_size": 10.6}, "HSE06 against r²SCAN+rVV10": {"on_each_member's_sign": {"agree": 2, "disagree": 0}, "on_each_pair's_order": {"agree": 1, "disagree": 0}, "mean_difference": 0.35, "mean_absolute_difference_as_percent_of_the_mean_size": 2.9, "mean_absolute_difference_in_changes_between_members_as_percent_of_their_mean_size": 9.8}}}, {"quantity": "the barrier to uniform reversal with the lattice held, in meV per cell", "methods_and_checks": ["Plane-wave PAW DFT in VASP, for free-standing layers with static nuclei, each in its method's own structure. Any values in HSE06 or the RPA are instead single points on the r²SCAN+rVV10 structures. Each layer's type of structure is assumed, and it may never have been made in that form. The cell is hexagonal, with 5 atoms. In the polar form the planes are stacked as AbBcA from the bottom, so that the lower metal is fourfold and the upper one sixfold, and reversal swaps those. The polar shift is the middle anion's height over the metals' mean. A metal counts as sixfold if its second distance to that anion is under 1.38 times its first, unless both metals' are over 1.3 times and they have slid over 0.3 of the lattice constant from the stacking AbCaB. The barrier is the top of the path over the polar form, with that form's lattice held. Polarisations, energies and gaps weren't checked against measurements. r²SCAN+rVV10's polar displacements are 21% off those measured in bulk crystals."], "members": [{"member": "GaInSeTe₂ (Te–Ga–Se–In–Te from the bottom)", "note": "In PBEsol and LDA its energies are single points with 18×18 k-points, which is finer than in most cases. Its own record lists a doubt.", "PBEsol": 439.77, "LDA": 450.97}, {"member": "GaInS₂Se (S–Ga–Se–In–S from the bottom)", "note": "In r²SCAN+rVV10 and r²SCAN another form lies lower. Its two polarities differ, and r²SCAN+rVV10's barrier back is 7 meV. In r²SCAN+rVV10 and r²SCAN its energies are single points with 18×18 k-points, which is finer than in most cases.", "r²SCAN+rVV10": 427.2, "r²SCAN": 438.63, "PBEsol": 323.1, "LDA": 326.21, "HSE06": 391.86}], "agreement": {"margin": 0.5, "all methods": {"on_each_member's_sign": {"agree": 2, "disagree": 0}, "on_each_pair's_order": {"agree": 1, "disagree": 0}}, "LDA against PBEsol": {"on_each_member's_sign": {"agree": 2, "disagree": 0}, "on_each_pair's_order": {"agree": 1, "disagree": 0}, "mean_difference": 7.16, "mean_absolute_difference_as_percent_of_the_mean_size": 1.9, "mean_absolute_difference_in_changes_between_members_as_percent_of_their_mean_size": 6.9}}}, {"quantity": "the energy with sixfold metals and the middle anion centred (AbCaB) over the polar form's, on that form's lattice, in meV per cell", "methods_and_checks": ["Plane-wave PAW DFT in VASP, for free-standing layers with static nuclei, each in its method's own structure. Any values in HSE06 or the RPA are instead single points on the r²SCAN+rVV10 structures. Each layer's type of structure is assumed, and it may never have been made in that form. The cell is hexagonal, with 5 atoms. In the polar form the planes are stacked as AbBcA from the bottom, so that the lower metal is fourfold and the upper one sixfold, and reversal swaps those. The polar shift is the middle anion's height over the metals' mean. A metal counts as sixfold if its second distance to that anion is under 1.38 times its first, unless both metals' are over 1.3 times and they have slid over 0.3 of the lattice constant from the stacking AbCaB. The barrier is the top of the path over the polar form, with that form's lattice held. Polarisations, energies and gaps weren't checked against measurements. r²SCAN+rVV10's polar displacements are 21% off those measured in bulk crystals."], "members": [{"member": "GaInSeTe₂ (Te–Ga–Se–In–Te from the bottom)", "note": "In PBEsol and LDA its energies are single points with 18×18 k-points, which is finer than in most cases. Its own record lists a doubt.", "r²SCAN+rVV10": 782.62, "r²SCAN": 865.38, "PBEsol": 629.98, "LDA": 592.06, "HSE06": 882.1}, {"member": "GaInS₂Se (S–Ga–Se–In–S from the bottom)", "note": "In r²SCAN+rVV10 and r²SCAN another form lies lower. Its two polarities differ, and r²SCAN+rVV10's barrier back is 7 meV. In r²SCAN+rVV10 and r²SCAN its energies are single points with 18×18 k-points, which is finer than in most cases.", "r²SCAN+rVV10": 372.3, "r²SCAN": 428.61, "PBEsol": 255.08, "LDA": 239.34, "HSE06": 424.62}], "agreement": {"margin": 0.5, "all methods": {"on_each_member's_sign": {"agree": 2, "disagree": 0}, "on_each_pair's_order": {"agree": 1, "disagree": 0}}, "r²SCAN against r²SCAN+rVV10": {"on_each_member's_sign": {"agree": 2, "disagree": 0}, "on_each_pair's_order": {"agree": 1, "disagree": 0}, "mean_difference": 69.5, "mean_absolute_difference_as_percent_of_the_mean_size": 12.0, "mean_absolute_difference_in_changes_between_members_as_percent_of_their_mean_size": 6.4}, "PBEsol against r²SCAN+rVV10": {"on_each_member's_sign": {"agree": 2, "disagree": 0}, "on_each_pair's_order": {"agree": 1, "disagree": 0}, "mean_difference": -135.0, "mean_absolute_difference_as_percent_of_the_mean_size": 23.4, "mean_absolute_difference_in_changes_between_members_as_percent_of_their_mean_size": 8.6}, "LDA against r²SCAN+rVV10": {"on_each_member's_sign": {"agree": 2, "disagree": 0}, "on_each_pair's_order": {"agree": 1, "disagree": 0}, "mean_difference": -162.0, "mean_absolute_difference_as_percent_of_the_mean_size": 28.0, "mean_absolute_difference_in_changes_between_members_as_percent_of_their_mean_size": 14.0}, "HSE06 against r²SCAN+rVV10": {"on_each_member's_sign": {"agree": 2, "disagree": 0}, "on_each_pair's_order": {"agree": 1, "disagree": 0}, "mean_difference": 75.9, "mean_absolute_difference_as_percent_of_the_mean_size": 13.1, "mean_absolute_difference_in_changes_between_members_as_percent_of_their_mean_size": 11.5}}}, {"quantity": "the polar shift, in Å", "methods_and_checks": ["Plane-wave PAW DFT in VASP, for free-standing layers with static nuclei, each in its method's own structure. Any values in HSE06 or the RPA are instead single points on the r²SCAN+rVV10 structures. Each layer's type of structure is assumed, and it may never have been made in that form. The cell is hexagonal, with 5 atoms. In the polar form the planes are stacked as AbBcA from the bottom, so that the lower metal is fourfold and the upper one sixfold, and reversal swaps those. The polar shift is the middle anion's height over the metals' mean. A metal counts as sixfold if its second distance to that anion is under 1.38 times its first, unless both metals' are over 1.3 times and they have slid over 0.3 of the lattice constant from the stacking AbCaB. The barrier is the top of the path over the polar form, with that form's lattice held. Polarisations, energies and gaps weren't checked against measurements. r²SCAN+rVV10's polar displacements are 21% off those measured in bulk crystals."], "members": [{"member": "GaInSeTe₂ (Te–Ga–Se–In–Te from the bottom)", "note": "In PBEsol and LDA its energies are single points with 18×18 k-points, which is finer than in most cases. Its own record lists a doubt.", "r²SCAN+rVV10": 0.344, "r²SCAN": 0.344, "PBEsol": 0.363, "LDA": 0.362}, {"member": "GaInS₂Se (S–Ga–Se–In–S from the bottom)", "note": "In r²SCAN+rVV10 and r²SCAN another form lies lower. Its two polarities differ, and r²SCAN+rVV10's barrier back is 7 meV. In r²SCAN+rVV10 and r²SCAN its energies are single points with 18×18 k-points, which is finer than in most cases.", "r²SCAN+rVV10": 0.274, "r²SCAN": 0.275, "PBEsol": 0.288, "LDA": 0.286}], "agreement": {"margin": 0.01, "all methods": {"on_each_member's_sign": {"agree": 2, "disagree": 0}, "on_each_pair's_order": {"agree": 1, "disagree": 0}}, "r²SCAN against r²SCAN+rVV10": {"on_each_member's_sign": {"agree": 2, "disagree": 0}, "on_each_pair's_order": {"agree": 1, "disagree": 0}, "mean_difference": 0.0005, "mean_absolute_difference_as_percent_of_the_mean_size": 0.2, "mean_absolute_difference_in_changes_between_members_as_percent_of_their_mean_size": 1.4}, "PBEsol against r²SCAN+rVV10": {"on_each_member's_sign": {"agree": 2, "disagree": 0}, "on_each_pair's_order": {"agree": 1, "disagree": 0}, "mean_difference": 0.0165, "mean_absolute_difference_as_percent_of_the_mean_size": 5.3, "mean_absolute_difference_in_changes_between_members_as_percent_of_their_mean_size": 7.1}, "LDA against r²SCAN+rVV10": {"on_each_member's_sign": {"agree": 2, "disagree": 0}, "on_each_pair's_order": {"agree": 1, "disagree": 0}, "mean_difference": 0.015, "mean_absolute_difference_as_percent_of_the_mean_size": 4.9, "mean_absolute_difference_in_changes_between_members_as_percent_of_their_mean_size": 8.6}}}, {"quantity": "the gap, in eV", "methods_and_checks": ["Plane-wave PAW DFT in VASP, for free-standing layers with static nuclei, each in its method's own structure. Any values in HSE06 or the RPA are instead single points on the r²SCAN+rVV10 structures. Each layer's type of structure is assumed, and it may never have been made in that form. The cell is hexagonal, with 5 atoms. In the polar form the planes are stacked as AbBcA from the bottom, so that the lower metal is fourfold and the upper one sixfold, and reversal swaps those. The polar shift is the middle anion's height over the metals' mean. A metal counts as sixfold if its second distance to that anion is under 1.38 times its first, unless both metals' are over 1.3 times and they have slid over 0.3 of the lattice constant from the stacking AbCaB. The barrier is the top of the path over the polar form, with that form's lattice held. Polarisations, energies and gaps weren't checked against measurements. r²SCAN+rVV10's polar displacements are 21% off those measured in bulk crystals."], "members": [{"member": "GaInSeTe₂ (Te–Ga–Se–In–Te from the bottom)", "note": "In PBEsol and LDA its energies are single points with 18×18 k-points, which is finer than in most cases. Its own record lists a doubt.", "r²SCAN+rVV10": 0.718, "r²SCAN": 0.721, "PBEsol": 0.4, "PBEsol with spin–orbit coupling": 0.154, "LDA": 0.371, "HSE06": 1.035}, {"member": "GaInS₂Se (S–Ga–Se–In–S from the bottom)", "note": "In r²SCAN+rVV10 and r²SCAN another form lies lower. Its two polarities differ, and r²SCAN+rVV10's barrier back is 7 meV. In r²SCAN+rVV10 and r²SCAN its energies are single points with 18×18 k-points, which is finer than in most cases.", "r²SCAN+rVV10": 0.85, "r²SCAN": 0.827, "PBEsol": 0.421, "PBEsol with spin–orbit coupling": 0.303, "LDA": 0.394, "HSE06": 1.301}], "agreement": {"margin": 0.02, "all methods": {"on_each_member's_sign": {"agree": 2, "disagree": 0}, "on_each_pair's_order": {"agree": 1, "disagree": 0}}, "r²SCAN against r²SCAN+rVV10": {"on_each_member's_sign": {"agree": 2, "disagree": 0}, "on_each_pair's_order": {"agree": 1, "disagree": 0}, "mean_difference": -0.01, "mean_absolute_difference_as_percent_of_the_mean_size": 1.7, "mean_absolute_difference_in_changes_between_members_as_percent_of_their_mean_size": 19.7}, "PBEsol against r²SCAN+rVV10": {"on_each_member's_sign": {"agree": 2, "disagree": 0}, "on_each_pair's_order": {"agree": 1, "disagree": 0}, "mean_difference": -0.373, "mean_absolute_difference_as_percent_of_the_mean_size": 47.6, "mean_absolute_difference_in_changes_between_members_as_percent_of_their_mean_size": 84.1}, "PBEsol with spin–orbit coupling against r²SCAN+rVV10": {"on_each_member's_sign": {"agree": 2, "disagree": 0}, "on_each_pair's_order": {"agree": 1, "disagree": 0}, "mean_difference": -0.555, "mean_absolute_difference_as_percent_of_the_mean_size": 70.9, "mean_absolute_difference_in_changes_between_members_as_percent_of_their_mean_size": 12.9}, "LDA against r²SCAN+rVV10": {"on_each_member's_sign": {"agree": 2, "disagree": 0}, "on_each_pair's_order": {"agree": 1, "disagree": 0}, "mean_difference": -0.401, "mean_absolute_difference_as_percent_of_the_mean_size": 51.2, "mean_absolute_difference_in_changes_between_members_as_percent_of_their_mean_size": 82.6}, "HSE06 against r²SCAN+rVV10": {"on_each_member's_sign": {"agree": 2, "disagree": 0}, "on_each_pair's_order": {"agree": 1, "disagree": 0}, "mean_difference": 0.384, "mean_absolute_difference_as_percent_of_the_mean_size": 49.0, "mean_absolute_difference_in_changes_between_members_as_percent_of_their_mean_size": 101.5}}}]}